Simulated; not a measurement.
{"formula": "SrAgP2O7", "space_group": "P2_1/c", "property": "electric field gradients and quadrupole couplings", "method": {"name": "r²SCAN", "program": "dft", "known_error": "In our tests on 74 crystals, none a known magnet or with a U, 83 quadrupole couplings lay typically 10% from the measured ones, but small ones can be far off, and in four salts with nearly degenerate d orbitals Fe's Mössbauer splittings were mostly 1.6 to 3 times too large."}, "notes": ["The gradients are for atoms at rest. Vzz is the tensor's principal value of largest size. A coupling is the size of eQVzz/h, for the isotope's tabulated quadrupole moment Q (Stone, IAEA, INDC(NDS)-0833, 2021). A site's number counts its element's sites in the structure's order.", "The gradients are those of the magnetic state, whose order, uneven filling of the orbitals or slight distortion can give a site a gradient or an asymmetry that the structure's symmetry forbids. Where it makes a site's atoms differ, the largest is given. An NQR line leaves out the hyperfine field of that order, which would split it.", "The remaining notes are on the crystal's structure and ground state.", "r²SCAN can choose the wrong magnetic order, or give one to a crystal that really has none."], "caution": "Some of these results are doubtful; see the notes after them.", "values": {"sites": {"Ag": {"Vzz_1e21_V_per_m2": -8.5, "asymmetry": 0.14}, "Sr": {"Vzz_1e21_V_per_m2": 1.87, "asymmetry": 0.58, "isotope": "87Sr", "quadrupole_coupling_size_MHz": 13.8, "highest_NQR_line_MHz": 2.23}, "P1": {"Vzz_1e21_V_per_m2": 4.7, "asymmetry": 0.54}, "P2": {"Vzz_1e21_V_per_m2": 5.48, "asymmetry": 0.54}, "O1": {"Vzz_1e21_V_per_m2": 9.42, "asymmetry": 0.6, "Vzz_axis": "at 14° to its shortest bond (to P)", "isotope": "17O", "quadrupole_coupling_size_MHz": 5.83, "highest_NQR_line_MHz": 1.65}, "O2": {"Vzz_1e21_V_per_m2": 8.42, "asymmetry": 0.96, "Vzz_axis": "at 18° to its shortest bond (to P)", "isotope": "17O", "quadrupole_coupling_size_MHz": 5.21, "highest_NQR_line_MHz": 1.39}, "O3": {"Vzz_1e21_V_per_m2": 7.41, "asymmetry": 0.82, "Vzz_axis": "at 14° to its shortest bond (to P)", "isotope": "17O", "quadrupole_coupling_size_MHz": 4.59, "highest_NQR_line_MHz": 1.25}, "O4": {"Vzz_1e21_V_per_m2": 12.7, "asymmetry": 0.55, "Vzz_axis": "at 27° to its shortest bond (to P)", "isotope": "17O", "quadrupole_coupling_size_MHz": 7.85, "highest_NQR_line_MHz": 2.24}, "O5": {"Vzz_1e21_V_per_m2": 8.11, "asymmetry": 0.93, "Vzz_axis": "at 16° to its shortest bond (to P)", "isotope": "17O", "quadrupole_coupling_size_MHz": 5.02, "highest_NQR_line_MHz": 1.34}, "O6": {"Vzz_1e21_V_per_m2": 7.88, "asymmetry": 0.13, "Vzz_axis": "towards a neighbouring P", "isotope": "17O", "quadrupole_coupling_size_MHz": 4.88, "highest_NQR_line_MHz": 1.46}, "O7": {"Vzz_1e21_V_per_m2": 7.92, "asymmetry": 0.13, "Vzz_axis": "towards a neighbouring P", "isotope": "17O", "quadrupole_coupling_size_MHz": 4.9, "highest_NQR_line_MHz": 1.47}}}, "structure": {"cell": {"a": 5.534, "b": 8.405, "c": 13.769, "beta": 113.57}, "sites": [["Ag", "4e", 0.1778, 0.1435, 0.3935], ["Sr", "4e", 0.4916, 0.6613, 0.7761], ["P", "4e", 0.0903, 0.5397, 0.3391], ["P", "4e", 0.1778, 0.7008, 0.9851], ["O", "4e", 0.0068, 0.1297, 0.8492], ["O", "4e", 0.1127, 0.1643, 0.5387], ["O", "4e", 0.1642, 0.1288, 0.2297], ["O", "4e", 0.1933, 0.6147, 0.4559], ["O", "4e", 0.265, 0.6084, 0.9079], ["O", "4e", 0.3065, 0.5558, 0.2992], ["O", "4e", 0.3615, 0.6832, 0.0993]], "relaxed_in": "r²SCAN", "starting_structure": "a guess, made by putting other elements into another crystal's structure, and relaxing or resizing it with learned potentials"}, "ground_state": {"method": "r²SCAN", "program": "dft", "energy_above_hull_meV_per_atom": 0, "magnetic_order": "antiferromagnetic"}, "notes_on_the_results": {"notes": ["By Löwdin's projections, O1's p orbital along the axis of Vzz holds 1.55 electrons, and the two across it 1.77 each on average; O2's p orbital along the axis of Vzz holds 1.56 electrons, and the two across it 1.76 each on average; O4's p orbital along the axis of Vzz holds 1.48 electrons, and the two across it 1.80 each on average. These counts move charge from anions to cations, so they compare only between sites with like neighbours, and to about 0.03 electron. In our tests such counts followed large changes of a gradient, but not always those of about 10%.", "Where the asymmetry is near 1, Vzz's sign and axis say little.", "The remaining notes are on the crystal's structure and ground state.", "Without a U, the gap in r²SCAN of a compound with moments on an open d shell can be several times too narrow."]}, "run_times": {"this_property": ["r²SCAN single point with electric field gradients (44 atoms, 72 k-points, spin-polarised): 82 s on 16 vCPUs (AMD EPYC).", "r²SCAN single point (44 atoms, 72 k-points, spin-polarised): 2.2 min on 16 vCPUs (AMD EPYC).", "Together these used 57 vCPU-minutes."]}}